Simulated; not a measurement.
{"step": "CH3NH* → CH3N* + H*", "face": "NiSi₂(111)", "about": "Part of a network of reactions for the thermal atomic layer deposition of NiSi2 on itself. The slab was cut from the crystal at rev-vdW-DF2's lattice (a = 5.437 Å), and is 10.9 Å thick, with its lowest 50% of atoms held and Si outermost. In rev-vdW-DF2 it had the lowest surface energy of 18 endings of 9 low-index faces that aren't polar, each in its smallest cell, at chemical potentials midway between those of the film's equilibria with its two neighbouring solids. In rev-vdW-DF2's tests of this slab with Cl, CO and an adatom, a finer k-mesh than the energies' moved an energy of adsorption by up to 0.02 eV (2.5%), a wider cell (where the site was the same) by 0.009 eV (1.1%), and more held layers by 0.01 eV (1.2%), where the percentages are of those energies' mean size.", "method": "Plane-wave PAW DFT in our DFT code. rev-vdW-DF2 made the structures and vibrations, from starts that learned potentials proposed, and r²SCAN+rVV10, optB88-vdW and RPBE are single points on those structures. optB88-vdW is close kin to rev-vdW-DF2, so their agreement shows little, and RPBE has no dispersion, so it binds large fragments too weakly. A star marks what is adsorbed. Each fragment is alone in its cell on a clean face, where a film that grows is crowded and rough. Energies are electronic, with no zero-point energy unless they say so. The slab is Ni36Si72, with its lowest 54 atoms held, in a cell of 1.15 nm² by 27.5 Å, with a dipole correction. Its k-mesh is 2×2 shifted for structures and 3×3 shifted for energies, which are extrapolated from a Gaussian smearing of 0.2 eV. Each energy had a search for lower electronic states. rev-vdW-DF2's also tested for a magnet, and the other methods have spin only where it found one. Wavenumbers are with the slab held still, so by the reduced mass the stretch of a bond to one of its atoms is too low, by up to about half where that atom is much the lighter. Reactants and products are each at their lowest found, and apart, from runs that aren't among those timed here. Atoms count as bonded within 1.22 times the sum of their covalent radii plus 0.1 Å, and hollows of different stacking aren't told apart.", "search": "The learned potential PET-MAD began 18 scans and 40 guesses with the bonds half made, and refined the lowest, which it also tried at 24 other places. Another learned potential climbed from 32 copies of the lowest tops. DFT tried 2 of the lowest paths, and a lower one may exist. Moves between sites and conformers are taken to be faster than the step. One calculator jumped between all these structures, which is the likely cause of any warning on its trajectory's energy.", "known_errors": ["Against 15 barriers of small molecules on Ru, Rh, Ir and NiAl, derived from measurements (three are those of functionals that match molecular beams, one of them RPBE), the mean absolute error was 0.41 eV (46% of the mean size) in rev-vdW-DF2, 0.50 (55%) in r²SCAN+rVV10, 0.35 (39%) in optB88-vdW and 0.16 (18%) in RPBE. On average rev-vdW-DF2 put the 7 from the gas 0.56 eV (77%) too low, the 5 splittings on the surface 0.29 eV (31%) too low and the 3 recombinations 0.28 eV (22%) too high. In rev-vdW-DF2, 29 differences between them of over 0.2 eV (0.87 on average) were 58% off, and 86% had the right sign. So rev-vdW-DF2 missed our pass mark (0.2 eV and 25%, with differences under 50% off and 85% right in sign). RPBE met it. Trends between faces are barely tested. No measured case had a halogen, a precursor or a large ligand, or was on Mo or a silicide.", "A random 162 steps were searched again on PET-MAD alone, about three times as hard and from another seed. In rev-vdW-DF2 its top was over 0.1 eV lower (about 14% of a typical barrier) in 24, and that much higher in 11. Only 10 of the lower ones were converged saddles that lead to the products, and those were at most 0.5 eV lower.", "As a test of the program alone, VASP made r²SCAN+rVV10 single points on the same structures for 1099 steps of smaller fragments without spin. Its barriers differed from our DFT code's by a mean 0.004 eV (0.6% of their mean size), and by at most 0.03."], "outcome": "The top is a saddle that was converged on DFT's forces, with a negative curvature along its mode. DFT relaxations from its two sides gave the structures before and after it. Those could stop at 0.05 eV/Å, so either may be a shelf and no true minimum.", "top_above_the_reactants_eV": {"rev-vdW-DF2": 1.64, "r²SCAN+rVV10": 1.78, "optB88-vdW": 1.66, "RPBE": 1.81, "range": "0.17 eV, 10% of their mean size (0.14 eV without RPBE)"}, "reaction_energy_eV": {"rev-vdW-DF2": 0.95, "r²SCAN+rVV10": 1.14, "optB88-vdW": 0.88, "RPBE": 1.11, "range": "0.26 eV, 25% of their mean size (0.26 eV without RPBE)", "signs": "agree"}, "rates": {"about": "By transition-state theory, at kT/h over the highest in free energy of the top and the two sides, with no tunnelling, diffusion or count of equivalent paths. Where two fragments meet, a constant is per site, and is to be multiplied by both coverages. The adsorbate's atoms vibrate harmonically on a rigid slab, with imaginary modes and those under 50 cm⁻¹ raised to that, which understates the entropy of what is loosely bound.", "°C": [200, 300, 400], "forward": {"rev-vdW-DF2_zero_point_change_to_the_top_eV": -0.17, "rev-vdW-DF2_prefactor_over_the_top_at_300_°C_per_s": "1.1e+12", "log10_rate_constant_per_s": {"rev-vdW-DF2": [-3.6, -0.9, 1.1], "r²SCAN+rVV10": [-5.1, -2.1, 0.1], "optB88-vdW": [-3.8, -1.1, 0.9], "RPBE": [-5.5, -2.4, -0.2], "range": [1.9, 1.5, 1.3], "range_without_RPBE": [1.5, 1.2, 1.0]}}, "backward": {"rev-vdW-DF2_zero_point_change_to_the_top_eV": -0.07, "rev-vdW-DF2_prefactor_over_the_top_at_300_°C_per_s": "9.1e+12", "log10_rate_constant_per_s": {"rev-vdW-DF2": [6.3, 7.5, 8.3], "r²SCAN+rVV10": [6.8, 7.9, 8.7], "optB88-vdW": [5.3, 6.7, 7.6], "RPBE": [6.1, 7.3, 8.2], "range": [1.5, 1.2, 1.1], "range_without_RPBE": [1.5, 1.2, 1.1]}}}, "in_rev-vdW-DF2": {"apart": {"CH3NH*": "N to 1 Si", "CH3N*": "N to 1 Ni and 2 Si", "H*": "H to 1 Si"}, "along_the_path": {"before": {"eV_against_the_top_on_the_structures_mesh": -1.65, "parting_N5–H6_Å": 1.02, "bonded": "N to 1 Si"}, "top": {"eV_against_the_top_on_the_structures_mesh": 0.0, "parting_N5–H6_Å": 1.59, "bonded": "N to 1 Ni and 1 Si; H to 1 Si"}, "after": {"eV_against_the_top_on_the_structures_mesh": -0.58, "parting_N5–H6_Å": 2.85, "bonded": "N to 1 Ni and 1 Si; H to 1 Si"}}, "at_the_top": {"bonds_to_the_slab_Å": {"N5–Si(s)": [1.73], "N5–Ni(s)": [2.17], "H6–Si(s)": [1.64]}, "own_bonds_Å": {"C1–H2": 1.1, "C1–H3": 1.1, "C1–H4": 1.1, "C1–N5": 1.46}, "bader_charge_e": -1.23, "bader_charges_e": {"C1": 0.33, "H2": 0.02, "H3": 0.01, "H4": 0.01, "N5": -1.39, "H6": -0.2}, "work_function_eV": {"clean": 4.74, "with_it": 4.54}, "d_band_centre_of_the_bonded_atoms_when_clean_eV": -2.67, "largest_move_of_a_slab_atom_Å": 0.11, "wavenumbers_cm-1": "1150i 122 148 207 274 284 517 756 1043 1069 1098 1336 1387 1419 1430 2886 2947 2962", "structure_Å": "C1 0.00 0.00 2.35; H2 -0.69 0.01 3.21; H3 0.27 -1.05 2.14; H4 0.92 0.54 2.64; N5 -0.63 0.67 1.21; H6 -0.26 2.21 1.25; Ni(s) 0.30 0.92 -0.74; Si(s) -1.71 -0.07 0.08; Si(s) 0.24 3.23 0.06"}}, "run_times": ["a search for a fragment's poses with the learned potential PET-MAD (114 atoms): 239 s on 16 vCPUs (AMD EPYC).", "a search for a step's saddles with the learned potential PET-MAD (114 atoms): 944 s on 16 vCPUs (AMD EPYC).", "rev-vdW-DF2 search for a saddle and its ends in our DFT code, with the learned potential PET-MAD choosing the steps (114 atoms): 775 s on 16 vCPUs (AMD EPYC).", "rev-vdW-DF2 relaxation of a slab in our DFT code (108 atoms): 33 s on 16 vCPUs (AMD EPYC).", "rev-vdW-DF2 single point on a slab in our DFT code, with a search for lower electronic states, 3 runs (108 to 114 atoms): 26 to 409 s each on 16 vCPUs (AMD EPYC, Intel Xeon).", "r²SCAN+rVV10 single point on a slab in our DFT code, with a search for lower electronic states, 2 runs (108 to 114 atoms): 128 to 187 s each on 16 vCPUs (AMD EPYC).", "optB88-vdW single point on a slab in our DFT code, with a search for lower electronic states, 2 runs (108 to 114 atoms): 47 to 143 s each on 16 vCPUs (AMD EPYC, Intel Xeon).", "RPBE single point on a slab in our DFT code, with a search for lower electronic states, 2 runs (108 to 114 atoms): 45 to 57 s each on 16 vCPUs (AMD EPYC, Intel Xeon).", "searches for saddles and their ends with a learned potential, and not DFT (114 atoms): 20 s on one shared H100.", "rev-vdW-DF2 force constants of an adsorbate by finite differences in our DFT code (114 atoms): 535 s on 16 vCPUs (AMD EPYC)."]}